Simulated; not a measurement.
{"formula": "SrB5O7F3", "space_group": "Cmc2_1", "property": "second-order optical susceptibility", "method": {"name": "r²SCAN perturbation theory to third order, for the electrons at low frequency with the ions held", "program": "The DFT code, with our own scripts for the figures over directions", "known_error": "In our tests on 17 crystals with gaps over 1.5 eV in r²SCAN, a main entry was typically 15% from the one measured with infrared light and at worst 3 times it, in NaNO₂, and small entries were far rougher."}, "notes": ["The response has local fields but no excitons, and keeps r²SCAN's own gap, which is about 7.4 eV on its k-mesh, though a mesh can miss the band edges.", "d is half of χ⁽²⁾, in Voigt's notation with x, y and z along a, b and c. Symmetry, and Kleinman's at low frequency, gives the entries that aren't listed, and all change sign in the inverted crystal.", "A powder's d is Kurtz and Perry's root mean square over orientations, which ignores phase matching. The largest d is a size, without its sign.", "Miller's ratio is the powder's d over the cube of the mean linear susceptibility.", "The remaining notes are on the crystal's structure and ground state.", "The gap in r²SCAN is typically 20 to 30% too narrow, by our tests."], "caution": "The crystal's structure or ground state is in some doubt; see the notes after the results.", "structure": {"cell": {"a": 10.018, "b": 8.666, "c": 8.096}, "sites": [["Sr", "4a", 0, 0.2417, 0], ["B", "4a", 0, 0.1744, 0.3833], ["B", "8b", 0.1349, 0.3559, 0.5792], ["B", "8b", 0.2339, 0.2338, 0.3262], ["O", "4a", 0, 0.3082, 0.5037], ["O", "8b", 0.1145, 0.1765, 0.2761], ["O", "8b", 0.1493, 0.2881, 0.7417], ["O", "8b", 0.243, 0.3136, 0.471], ["F", "4a", 0, 0.0384, 0.481], ["F", "8b", 0.1316, 0.4806, 0.0928]], "relaxed_in": "r²SCAN", "starting_structure": "a calculated one from the Open Quantum Materials Database"}, "values": {"powder_d_pm_per_V": 0.73, "largest_d_with_pump_and_harmonic_polarised_alike_pm_per_V": 1.09, "light_polarised_for_that_d": "at θ = 59° from z and φ = 0° from x", "d_pm_per_V": {"d31": -1.06, "d33": 0.85, "d32": 0.35}, "refractive_indices_for_light_polarised": {"along a": 1.56, "along b": 1.462, "along c": 1.54}, "miller_ratio_pm_per_V": 0.321}, "ground_state": {"method": "r²SCAN", "program": "dft", "energy_above_hull_meV_per_atom": 0, "magnetic_order": "none"}, "notes_on_the_results": {"notes": ["The remaining notes are on the crystal's structure and ground state.", "The crystal's relaxation moved far from the starting structure."]}, "run_times": {"this_property": ["r²SCAN DFPT Raman tensors and χ⁽²⁾ with their ground state (32 atoms, 18 k-points, 3×3×3 k-mesh for the density and further k-points of its own for the field's response): 55 s on 16 vCPUs (AMD EPYC)."]}}